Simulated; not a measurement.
{"formula": "CsNa2AgCl4", "space_group": "Cmcm", "property": "relaxed structure and formation energy", "method": {"name": "r²SCAN+rVV10", "program": "dft"}, "notes": ["A learned potential took the relaxation's first steps, and DFT finished it. No distortion of lower symmetry was looked for, except any that an order of spins or orbitals brings, so the crystal may be unstable against one.", "The hull is built from a list of measured and predicted phases of these elements, in the same method. Most of those were relaxed by a learned potential and then loosely by DFT, which in a few left the potential's cell as it was.", "In our tests the cohesive energies of 22 transition metals missed by 0.4 eV per atom on average, and a compound carries its elements' errors in proportion.", "A label such as Cl1 counts that element's sites, in the structure's order.", "The formation energy is relative to bcc Cs, bcc Na, fcc Ag and Cl₂ molecules.", "Our list of phases has no other structure of this formula, so none was compared.", "r²SCAN+rVV10 puts Cu's and Ag's filled d levels too high, so such a compound's gap is typically 1 to 2 eV too narrow, and can close."], "values": {"formation_energy_eV_per_atom": -1.781, "energy_above_hull_meV_per_atom": 51, "cohesive_energy_eV_per_atom": 3.21, "band_gap_eV": 3.8, "gap_is_direct": true, "least_direct_gap_eV": 3.8, "density_g_per_cm3": 3.31, "volume_Å3_per_atom": 26.84, "magnetic_order": "none", "dimensions_of_bonding": 3, "is_polar": false, "nearest_neighbours_Å": {"Ag–Cl": 2.52, "Na–Cl": 2.76, "Cs–Cl": 3.34}, "neighbours": {"Cs": "8 Cl (2 at 3.34, 4 at 3.46 and 2 at 3.96 Å) and 2 Ag at 3.81 Å [1 more Cl at 4.57 Å]", "Na": "6 Cl at 2.76 to 3.01 Å [NaCl₆ octahedron, angles 79 to 102°]", "Ag": "4 Cl (2 at 2.52 and 2 at 2.54 Å) [AgCl₄ tetrahedron]", "Cl1": "4 Na at 2.85 Å and 2 Cs at 3.96 Å", "Cl2": "2 Ag at 2.54 Å (113° apart), 2 Na at 3.01 Å and 2 Cs at 3.34 Å", "Cl3": "1 Ag at 2.52 Å, 3 Na (1 at 2.76 and 2 at 2.91 Å) and 2 Cs at 3.46 Å"}, "shortest_distances_of_other_pairs_Å": {"Na–Ag": 3.58, "Na–Na": 3.82}, "lowest_mixture_of_other_formulas": [{"formula": "NaCl", "space_group": "Fm-3m", "share_of_atoms": 0.5, "formation_energy_eV_per_atom": -2.147, "structure_is_from": "the Materials Project"}, {"formula": "CsAgCl2", "space_group": "Cmcm", "share_of_atoms": 0.5, "formation_energy_eV_per_atom": -1.518, "structure_is_from": "the Materials Project"}], "energy_above_that_mixture_meV_per_atom": 51}, "structure": {"cell": {"a": 4.235, "b": 14.31, "c": 14.172}, "sites": [["Cs", "4c", 0, 0.1236, 0.25], ["Na", "8f", 0, 0.3756, 0.0486], ["Ag", "4c", 0, 0.8452, 0.25], ["Cl", "4a", 0, 0, 0], ["Cl", "4c", 0, 0.4428, 0.25], ["Cl", "8f", 0, 0.2533, 0.6024]], "relaxed_in": "r²SCAN+rVV10", "before_relaxation": {"source": "a calculated one from the Alexandria database", "space_group": "Cmcm", "cell": {"a": 4.296, "b": 14.663, "c": 14.63}, "sites": [["Cs", "4c", 0, 0.122, 0.25], ["Na", "8f", 0, 0.3747, 0.0464], ["Ag", "4c", 0, 0.8448, 0.25], ["Cl", "4a", 0, 0, 0], ["Cl", "4c", 0, 0.4415, 0.25], ["Cl", "8f", 0, 0.253, 0.6047]]}}, "notes_on_the_results": {"notes": ["Through its 6 Cl, Na shares edges with 5 Na and 2 Ag, and corners with 3 Na (Na–Cl–Na 143 to 180°) and 1 Ag. Through its 4 Cl, Ag shares edges with 4 Na, and corners with 2 Na and 2 Ag (Ag–Cl–Ag 113°). That count leaves out Cs.", "No moments survive from a start with parallel spins.", "The band gap is direct, at Γ. The valence bands are as high at the zone-boundary point k = (0, 1, 0), to within 0.01 eV. Here k is in the reciprocal axes of the conventional cell."], "on_the_method": {"known_error": "On compounds with a large volume per atom in our tests, it missed measured formation enthalpies by 0.06 eV per atom and volumes by 1.7% on average. Its competing phases and elements may have used any of our builds. Put on one zero, their energies agreed within 0.13 meV per atom in nine of ten, but about one magnetic run in fifty ended in another state."}}, "run_times": {"relaxation_and_ground_state": ["The learned potential PET-MAD, first guess at the structure, which DFT may not use (16 atoms): 16 s on 4 vCPUs (AMD EPYC).", "r²SCAN+rVV10 single point (16 atoms, 24 k-points, spin-polarised): 38 s on 4 vCPUs (Intel Xeon).", "r²SCAN+rVV10 single point (16 atoms, 96 k-points): 15 s on 16 vCPUs (Intel Xeon).", "r²SCAN+rVV10 relaxation (16 atoms, 24 k-points, 5 steps): 16 s on 16 vCPUs (Intel Xeon).", "r²SCAN+rVV10 single point with band energies (16 atoms, 24 k-points, bands at 60 k-points): 9 s on 16 vCPUs (Intel Xeon).", "r²SCAN+rVV10 single point with band energies (16 atoms, 24 k-points, bands at 11 k-points): 17 s on 4 vCPUs (Intel Xeon).", "Together these used 15 vCPU-minutes."]}}